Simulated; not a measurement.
{"formula": "La5Ni2Pd5", "space_group": "C2/m", "property": "relaxed structure and formation energy", "method": {"name": "r²SCAN", "program": "dft", "known_error": "On alloys and other crystals with few anions or none in our tests, it missed measured formation enthalpies by 0.05 eV per atom and volumes by 1.5% on average. Its competing phases and elements may have used any of our builds. Put on one zero, their energies agreed within 0.13 meV per atom in nine of ten, but about one magnetic run in fifty ended in another state."}, "notes": ["A learned potential took the relaxation's first steps, and DFT finished it. No distortion of lower symmetry was looked for, except any that an order of spins or orbitals brings, so the crystal may be unstable against one.", "The hull is built from a list of measured and predicted phases of these elements, in the same method. Most of those were relaxed by a learned potential and then loosely by DFT, which in a few left the potential's cell as it was.", "In our tests the cohesive energies of 22 transition metals missed by 0.4 eV per atom on average, and a compound carries its elements' errors in proportion.", "The states at the Fermi level are averaged over about 0.1 eV.", "A label such as La1 counts that element's sites, in the structure's order.", "The formation energy is relative to double hcp La, ferromagnetic fcc Ni and fcc Pd (ferromagnetic in r²SCAN, unlike the real metal; the moments lower that metal by about 10 meV per Pd atom).", "Our list of phases has no other structure of this formula, so none was compared."], "structure": {"cell": {"a": 15.504, "b": 4.047, "c": 11.467, "beta": 130}, "sites": [["La", "2a", 0, 0, 0], ["La", "4i", 0.1051, 0, 0.4137], ["La", "4i", 0.199, 0, 0.8199], ["Ni", "4i", 0.3635, 0, 0.7466], ["Pd", "2d", 0, 0.5, 0.5], ["Pd", "4i", 0.2626, 0, 0.3295], ["Pd", "4i", 0.4268, 0, 0.1392]], "relaxed_in": "r²SCAN", "before_relaxation": {"source": "a calculated one from the Alexandria database", "space_group": "C2/m", "cell": {"a": 15.63, "b": 4.068, "c": 11.525, "beta": 130.12}, "sites": [["La", "2a", 0, 0, 0], ["La", "4i", 0.1051, 0, 0.4141], ["La", "4i", 0.2006, 0, 0.8205], ["Ni", "4i", 0.3661, 0, 0.7491], ["Pd", "2d", 0, 0.5, 0.5], ["Pd", "4i", 0.2625, 0, 0.3303], ["Pd", "4i", 0.4252, 0, 0.1406]]}}, "values": {"formation_energy_eV_per_atom": -0.668, "energy_above_hull_meV_per_atom": 59, "cohesive_energy_eV_per_atom": 4.79, "band_gap_eV": 0.0, "states_at_fermi_level_per_eV_per_atom": 0.68, "unenhanced_sommerfeld_coefficient_mJ_per_K2_per_mol_of_atoms": 1.61, "density_g_per_cm3": 8.1, "volume_Å3_per_atom": 22.97, "magnetic_order": "none", "dimensions_of_bonding": 3, "is_polar": false, "nearest_neighbours_Å": {"Ni–Pd": 2.55, "Pd–Pd": 2.85, "La–Pd": 2.95, "La–Ni": 2.98}, "neighbours": {"La1": "4 Ni at 3.02 Å, 6 Pd (4 at 3.20 and 2 at 3.33 Å) and 2 La at 3.90 Å", "La2": "3 Ni (2 at 2.98 and 1 at 3.31 Å), 7 Pd at 3.03 to 3.23 Å and 3 La (1 at 3.63, 1 at 3.89 and 1 at 3.90 Å)", "La3": "7 Pd (5 at 2.95 to 3.05 and 2 at 3.54 Å), 1 Ni at 3.16 Å and 4 La (1 at 3.63, 1 at 3.89 and 2 at 3.91 Å)", "Ni": "3 Pd (2 at 2.55 and 1 at 2.61 Å) and 6 La at 2.98 to 3.31 Å", "Pd1": "4 Pd (2 at 2.85 and 2 at 3.52 Å) and 8 La (4 at 3.13 and 4 at 3.54 Å)", "Pd2": "2 Ni at 2.55 Å (105° apart), 1 Pd at 2.85 Å and 6 La at 2.95 to 3.33 Å", "Pd3": "1 Ni at 2.61 Å, 7 La at 3.04 to 3.23 Å and 1 Pd at 3.52 Å"}, "lowest_mixture_of_other_formulas": [{"formula": "LaPd", "space_group": "Cmcm", "share_of_atoms": 0.667, "formation_energy_eV_per_atom": -0.844, "structure_is_from": "the Materials Project"}, {"formula": "LaNi5", "space_group": "P6/mmm", "share_of_atoms": 0.2, "formation_energy_eV_per_atom": -0.235, "structure_is_from": "the Materials Project"}, {"formula": "La3Pd5", "space_group": "Fdd2", "share_of_atoms": 0.133, "formation_energy_eV_per_atom": -0.879, "structure_is_by_analogy": true}], "energy_above_that_mixture_meV_per_atom": 59}, "notes_on_the_results": {"notes": ["No lower state came from starting with parallel or opposed spins."]}, "run_times": {"relaxation_and_ground_state": ["The learned potential PET-OMat, first guess at the structure, which DFT may not use (12 atoms): 9 s on 4 vCPUs (AMD EPYC).", "r²SCAN single point, 4 runs (12 atoms): from 17 s (120 k-points, light settings) to 33 s (160 k-points, light settings) on 4 vCPUs (Intel Xeon), summing to 1.7 min.", "r²SCAN single point, 9 runs: from 12 s (12 atoms, 120 k-points, spin-polarised, light settings) to 55 s (24 atoms, 72 k-points, spin-polarised, light settings) on 16 vCPUs, summing to 5.0 min.", "r²SCAN relaxation (12 atoms, 160 k-points, 6 steps): 27 s on 16 vCPUs (AMD EPYC).", "r²SCAN single point with band energies (12 atoms, 180 k-points, bands at 225 k-points): 33 s on 16 vCPUs (AMD EPYC).", "Together these used 1.7 vCPU-hours."]}}